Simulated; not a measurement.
{"formula": "TlTi2F7", "space_group": "Cmmm", "property": "altermagnetism and spin splitting", "method": {"name": "r²SCAN+U (U = 1.4 eV on Ti)", "program": "dft", "known_error": "Its classing of a given order agreed with a second analysis for all 137 antiferromagnets in our tests, so it is as sure as the calculated order and structure."}, "notes": ["The values leave out spin–orbit coupling.", "The remaining notes are on the crystal's structure and ground state.", "In our tests on five chlorides and bromides, the gap in r²SCAN with a U was up to 1.5 eV too narrow. We have tested no fluoride, whose gap may be several eV too narrow.", "r²SCAN+U can choose the wrong magnetic order, or give one to a crystal that really has none.", "A U can give moments to a compound with one d electron that really has none, as it does the metal SrVO₃, and VO₂, whose ions really pair."], "structure": {"cell": {"a": 6.331, "b": 10.829, "c": 4.022}, "sites": [["Tl", "2a", 0, 0, 0], ["Ti", "4j", 0, 0.3115, 0.5], ["F", "2c", 0.5, 0, 0.5], ["F", "4i", 0, 0.3052, 0], ["F", "8q", 0.1931, 0.1491, 0.5]], "relaxed_in": "r²SCAN+U (U = 1.4 eV on Ti)", "starting_structure": "a calculated one from the Alexandria database"}, "values": {"is_altermagnet": false, "largest_spin_moment_within_a_sphere_μB": 0.73}, "ground_state": {"method": "r²SCAN+U", "program": "dft", "energy_above_hull_meV_per_atom": 16, "magnetic_order": "antiferromagnetic"}, "notes_on_the_results": {"notes": ["In the calculated order, spins are opposed in all of the Ti–Ti pairs at 3.43 Å and in all at 4.02 Å. The real crystal's pattern can be another.", "It isn't an altermagnet, since a translation takes one spin's atoms to the other's, which makes the two spins' bands the same at every k-point. None of the orders that were searched is one."]}}